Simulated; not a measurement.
{"formula": "Sr2ZnRuO5", "space_group": "Cmc2_1", "property": "refractive index and optical absorption", "method": {"name": "r²SCAN by independent particles, moved to HSE06's gap, without excitons, local fields, phonons or spin–orbit coupling", "program": "dft", "known_error": "We have no test on magnets, and in our tests on 54 other crystals with direct gaps over 1.2 eV, it missed the refractive index measured below the gap by 3% on average."}, "notes": ["The onsets share the error of HSE06's gap. In our one test on a magnet of a 4d or 5d metal HSE06's gap was about 2 eV wider than the measured one, and in 44 magnetic insulators of 3d metals it missed by 0.7 eV on average.", "The remaining notes are on the crystal's structure and ground state.", "r²SCAN can choose the wrong magnetic order, or give one to a crystal that really has none."], "caution": "Some of these results are doubtful; see the notes after them.", "structure": {"cell": {"a": 3.313, "b": 14.078, "c": 10.117}, "sites": [["Sr", "4a", 0, 0.1112, 0], ["Sr", "4a", 0, 0.1312, 0.3967], ["Zn", "4a", 0, 0.4577, 0.2346], ["Ru", "4a", 0, 0.2152, 0.6797], ["O", "4a", 0, 0.071, 0.6488], ["O", "4a", 0, 0.2823, 0.0563], ["O", "4a", 0, 0.3016, 0.3046], ["O", "4a", 0, 0.3507, 0.6919], ["O", "4a", 0, 0.4991, 0.91]], "relaxed_in": "r²SCAN", "starting_structure": "a calculated one from the Alexandria database"}, "values": {"refractive_index_at_long_wavelengths": 2.16, "electronic_permittivity": 4.64, "refractive_index_at_589_nm": 2.26, "refractive_index_at_589_nm_by_polarisation": {"along a": 2.39, "along b": 2.29, "along c": 2.08}, "birefringence_at_long_wavelengths": 0.232, "birefringence_at_589_nm": 0.302, "abbe_number": null, "onset_of_direct_absorption_at_1_per_μm_eV": 3.12, "onset_above_band_gap_eV": 0.59, "onset_of_direct_absorption_at_10_per_μm_eV": 3.18, "direct_absorption_at_589_nm_per_μm": 0, "efficiency_of_an_ideal_solar_cell_0.5_μm_thick_by_direct_absorption_percent": 7.4}, "ground_state": {"method": "r²SCAN", "program": "dft", "energy_above_hull_meV_per_atom": 63, "magnetic_order": "antiferromagnetic"}, "notes_on_the_results": {"notes": ["Every transition is moved up by 1.48 eV, which makes the least direct gap 2.53 eV, as in HSE06. That is also its band gap, to within 0.02 eV.", "The transition across r²SCAN's least direct gap is forbidden or nearly so: its Kane energy 2|p|²/m is under 0.01 eV. No transition at that point up to 3.0 eV higher has a mean Kane energy of 1 eV.", "Direct absorption that is under 1 per μm, but can still matter in a thick piece, begins at the least direct gap of 2.53 eV.", "Some polarisation reaches 1 per μm at 2.58 eV, and at 3.14 eV all of them do, a spread of 0.56 eV. By axis, it is first reached at 2.58 eV along a, 3.13 eV along b and 3.14 eV along c. In between, the strongest absorption falls back to 1.4 per μm, at 3.08 eV.", "Up to 10 eV, the mean ε₂, smoothed by 0.1 eV, has 5 peaks, of which the lowest in energy and the most prominent are 1.8 at 3.3 eV, 2.8 at 4.4 eV, 5.2 at 6.9 eV and 4.0 at 8.5 eV.", "The mean index rises by 0.1206 from 656 to 486 nm, for an Abbe number of 10.4, which doesn't count, since the crystal absorbs at or near those wavelengths.", "Sunlight (AM1.5G) offers 5.9 mA/cm² above the band gap of 2.52 eV, of which a film 500 nm thick on a mirror, with no reflection at its front, absorbs 3.7. With only the radiative loss of a perfect absorber with that gap, a film's efficiency would be 7.4%. That is as uncertain as the absorption near the edge.", "The shift exceeds the gap that it corrects, so the strength of the absorption near the edge is uncertain. Where that absorption is strong, the index is uncertain too, even at long wavelengths. In a magnet one shift for all transitions is crude, and those within an ion's own shell, which colour many such crystals, are missing.", "The remaining notes are on the crystal's structure and ground state.", "Without a U, the gap in r²SCAN of a compound with moments on an open d shell can be several times too narrow.", "The ground state leaves out spin–orbit coupling, which is strong on Ru, and can change or remove the moments, and with them the order and any gap."]}, "run_times": {"this_property": ["HSE06 single point with band energies (36 atoms, 20 k-points, bands at 8 k-points, spin-polarised): 2.0 min on 32 vCPUs (AMD EPYC).", "r²SCAN single point with independent-particle optics (36 atoms, 96 k-points, 319 bands, k·p interpolation between the k-points, spin-polarised): 6.1 min on 16 vCPUs (AMD EPYC).", "r²SCAN single point with independent-particle optics (36 atoms, 96 k-points, 1 k-point for the optics, 106 empty bands, spin-polarised): 3.9 min on 16 vCPUs (AMD EPYC).", "Together these used 3.7 vCPU-hours."]}}